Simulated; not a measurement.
{"formula": "Ca4SbNTe", "space_group": "Cmcm", "property": "spin–orbit splittings at the band edges", "method": {"name": "r²SCAN with spin–orbit coupling", "program": "dft", "known_error": "In our tests on 11 semiconductors with no atom heavier than tellurium, r²SCAN's split-off energies were typically 5% under the measured ones (in Carrier and Wei, arXiv:cond-mat/0403409), while its gaps are usually too narrow, and its spin splittings have had only one test against measurement (Sakano et al., arXiv:1205.3005)."}, "notes": ["The bands, and so the gap, were made self-consistent with spin–orbit coupling, with no atom moved.", "The crystal has an inversion, which with time reversal keeps every level twofold, so no band's spins are split.", "Coordinates of k are in the reciprocal axes of the conventional cell.", "The remaining notes are on the crystal's structure and ground state.", "Without spin–orbit coupling, a narrow gap in r²SCAN+rVV10 of a compound of Sb, Te, Hg or Tl can be too wide as well as too narrow.", "With spin–orbit coupling a gap in r²SCAN+rVV10 is usually too narrow, so it needn't be nearer the real one than the gap without."], "structure": {"cell": {"a": 6.736, "b": 15.875, "c": 6.74}, "sites": [["Ca", "4c", 0, 0.0919, 0.25], ["Ca", "4c", 0, 0.403, 0.25], ["Ca", "8d", 0.25, 0.25, 0], ["Sb", "4c", 0, 0.8916, 0.25], ["N", "4c", 0, 0.2513, 0.25], ["Te", "4c", 0, 0.606, 0.25]], "relaxed_in": "r²SCAN+rVV10", "starting_structure": "a calculated one from the Alexandria database"}, "values": {"r²SCAN_gap_without_the_coupling_eV": 1.0, "r²SCAN_gap_with_the_coupling_eV": 0.88, "valence_top_at": "Γ", "conduction_bottom_at": "zone-boundary point k = (0, 1, 0)", "valence_split_off_energy_eV": 0.38, "valence_spin_splitting_meV": 0, "valence_spin_splitting_coefficient_α_eV_Å": 0, "conduction_spin_splitting_meV": 0, "conduction_spin_splitting_coefficient_α_eV_Å": 0}, "ground_state": {"method": "r²SCAN+rVV10", "program": "dft", "energy_above_hull_meV_per_atom": 26, "magnetic_order": "none"}, "notes_on_the_results": {"notes": ["Without the coupling, the valence edge at Γ has three levels within 58 meV. With it, the second pair of levels there lies 39 meV lower than the first, and the third 399 meV lower. That fits one threefold level which the crystal field has split, with a split-off energy of 377 meV, though the levels' orbitals weren't examined.", "Without the coupling, the conduction edge isn't a threefold level that lies clear of the other bands, so it gets no split-off energy."]}, "run_times": {"this_property": ["r²SCAN single point, 2 runs (14 atoms): 12 s (36 k-points) and 18 s (120 k-points) on 4 vCPUs (AMD EPYC).", "r²SCAN single point with band energies (14 atoms, 72 k-points, bands at 82 k-points): 16 s on 16 vCPUs (AMD EPYC).", "r²SCAN single point with band energies, 2 runs (14 atoms, 72 k-points): 16 s (bands at 7 k-points) and 19 s (bands at 16 k-points) on 4 vCPUs (AMD EPYC).", "r²SCAN+SOC single point with band energies (14 atoms, 48 k-points, with a search for the band edges over many further k-points): 19 s on 16 vCPUs (AMD EPYC).", "Together these used 14 vCPU-minutes."]}}